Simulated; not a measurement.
{"formula": "C14H16N4O4Sn", "space_group": "P-1", "property": "electric field gradients and quadrupole couplings", "method": {"name": "r²SCAN+rVV10", "program": "dft", "known_error": "In our tests on 74 crystals, 83 quadrupole couplings of various elements lay typically 10% from the measured ones, and within 25% four times in five, though small ones can be far off."}, "notes": ["The gradients are for atoms at rest. Vzz is the tensor's principal value of largest size. A coupling is the size of eQVzz/h, for the isotope's tabulated quadrupole moment Q (Stone, IAEA, INDC(NDS)-0833, 2021). A site's number counts its element's sites in the structure's order.", "Spin–orbit coupling is left out, which can move the gradients at and beside Sn. In our tests it moved some heavy elements' by next to nothing, and Bi's in Bi₂Se₃ by over half.", "Our tests had no ²H, and no ¹⁴N in a molecule. Where water or a CH₃, NH₃ or NH₄ group turns, a measured coupling is an average, and can be far smaller.", "The remaining notes are on the crystal's structure and ground state.", "In a crystal of molecules, the gap in r²SCAN+rVV10 was typically 35 to 45% narrower than by G₀W₀ in our tests."], "caution": "Some of these results are doubtful; see the notes after them.", "structure": {"cell": {"a": 9.418, "b": 8.897, "c": 10.444, "alpha": 63.29, "beta": 79.05, "gamma": 76.54}, "sites": [["N", "2i", 0.0475, 0.3617, 0.2542], ["N", "2i", 0.1031, 0.4724, 0.2671], ["N", "2i", 0.3232, 0.9345, 0.2866], ["N", "2i", 0.3215, 0.8832, 0.1891], ["H", "2i", -0.0051, 0.1539, 0.9427], ["H", "2i", 0.0838, 0.7907, 0.8393], ["H", "2i", 0.0805, 0.0896, 0.7423], ["H", "2i", 0.0931, 0.0299, 0.5982], ["H", "2i", 0.1792, 0.2011, 0.5743], ["H", "2i", 0.2313, 0.2292, 0.8002], ["H", "2i", 0.2884, 0.3846, 0.5455], ["H", "2i", 0.3, 0.429, 0.0851], ["H", "2i", 0.281, 0.803, 0.9601], ["H", "2i", 0.3294, 0.5217, 0.6109], ["H", "2i", 0.3015, 0.6674, 0.7916], ["H", "2i", 0.3269, 0.0905, 0.4449], ["H", "2i", 0.3848, 0.3629, 0.8739], ["H", "2i", 0.3919, 0.549, 0.4305], ["H", "2i", 0.4501, 0.9944, 0.9206], ["H", "2i", 0.502, 0.2799, 0.4094], ["Sn", "2i", 0.1109, 0.693, 0.4455], ["C", "2i", 0.0172, 0.2433, 0.0956], ["C", "2i", 0.0854, 0.1361, 0.626], ["C", "2i", 0.0635, 0.211, 0.9748], ["C", "2i", 0.1023, 0.3235, 0.1326], ["C", "2i", 0.195, 0.2552, 0.8941], ["C", "2i", 0.2343, 0.369, 0.0531], ["C", "2i", 0.2802, 0.3324, 0.9344], ["C", "2i", 0.3038, 0.5136, 0.517], ["C", "2i", 0.3655, 0.8261, 0.87], ["C", "2i", 0.3785, 0.7484, 0.7773], ["C", "2i", 0.4129, 0.1162, 0.3571], ["C", "2i", 0.428, 0.039, 0.2645], ["C", "2i", 0.4612, 0.934, 0.849], ["C", "2i", 0.4889, 0.7778, 0.6643], ["O", "2i", 0.0376, 0.5052, 0.3754], ["O", "2i", 0.0624, 0.7087, 0.6614], ["O", "2i", 0.2294, 0.9018, 0.4026], ["O", "2i", 0.2223, 0.7925, 0.2166]], "relaxed_in": "r²SCAN+rVV10", "starting_structure": "a measured one from the Crystallography Open Database"}, "values": {"sites": {"N1": {"Vzz_1e21_V_per_m2": 5.45, "asymmetry": 0.88, "Vzz_axis": "towards a neighbouring O", "isotope": "14N", "quadrupole_coupling_size_MHz": 2.69, "highest_NQR_line_MHz": 2.62}, "N2": {"Vzz_1e21_V_per_m2": -8.91, "asymmetry": 0.65, "Vzz_axis": "at 54° to its shortest bond (to N)", "isotope": "14N", "quadrupole_coupling_size_MHz": 4.41, "highest_NQR_line_MHz": 4.02}, "N3": {"Vzz_1e21_V_per_m2": -6.03, "asymmetry": 0.99, "isotope": "14N", "quadrupole_coupling_size_MHz": 2.98, "highest_NQR_line_MHz": 2.97}, "N4": {"Vzz_1e21_V_per_m2": -9.25, "asymmetry": 0.48, "Vzz_axis": "at 57° to its shortest bond (to O)", "isotope": "14N", "quadrupole_coupling_size_MHz": 4.57, "highest_NQR_line_MHz": 3.98}, "H1": {"Vzz_1e21_V_per_m2": 2.84, "asymmetry": 0.07, "isotope": "2H", "quadrupole_coupling_size_MHz": 0.196, "highest_NQR_line_MHz": 0.15}, "H2": {"Vzz_1e21_V_per_m2": 2.92, "asymmetry": 0.05, "isotope": "2H", "quadrupole_coupling_size_MHz": 0.202, "highest_NQR_line_MHz": 0.154}, "H3": {"Vzz_1e21_V_per_m2": 2.93, "asymmetry": 0.03, "isotope": "2H", "quadrupole_coupling_size_MHz": 0.203, "highest_NQR_line_MHz": 0.153}, "H4": {"Vzz_1e21_V_per_m2": 2.8, "asymmetry": 0.02, "isotope": "2H", "quadrupole_coupling_size_MHz": 0.193, "highest_NQR_line_MHz": 0.146}, "H5": {"Vzz_1e21_V_per_m2": 2.97, "asymmetry": 0.03, "isotope": "2H", "quadrupole_coupling_size_MHz": 0.205, "highest_NQR_line_MHz": 0.156}, "H6": {"Vzz_1e21_V_per_m2": 2.9, "asymmetry": 0.06, "isotope": "2H", "quadrupole_coupling_size_MHz": 0.201, "highest_NQR_line_MHz": 0.154}, "H7": {"Vzz_1e21_V_per_m2": 2.97, "asymmetry": 0.03, "isotope": "2H", "quadrupole_coupling_size_MHz": 0.205, "highest_NQR_line_MHz": 0.156}, "H8": {"Vzz_1e21_V_per_m2": 2.87, "asymmetry": 0.06, "isotope": "2H", "quadrupole_coupling_size_MHz": 0.198, "highest_NQR_line_MHz": 0.151}, "H9": {"Vzz_1e21_V_per_m2": 2.8, "asymmetry": 0.06, "isotope": "2H", "quadrupole_coupling_size_MHz": 0.194, "highest_NQR_line_MHz": 0.148}, "H10": {"Vzz_1e21_V_per_m2": 2.91, "asymmetry": 0.03, "isotope": "2H", "quadrupole_coupling_size_MHz": 0.201, "highest_NQR_line_MHz": 0.152}, "H11": {"Vzz_1e21_V_per_m2": 2.85, "asymmetry": 0.07, "isotope": "2H", "quadrupole_coupling_size_MHz": 0.197, "highest_NQR_line_MHz": 0.151}, "H12": {"Vzz_1e21_V_per_m2": 2.9, "asymmetry": 0.05, "isotope": "2H", "quadrupole_coupling_size_MHz": 0.201, "highest_NQR_line_MHz": 0.153}, "H13": {"Vzz_1e21_V_per_m2": 2.87, "asymmetry": 0.06, "isotope": "2H", "quadrupole_coupling_size_MHz": 0.198, "highest_NQR_line_MHz": 0.152}, "H14": {"Vzz_1e21_V_per_m2": 2.9, "asymmetry": 0.02, "isotope": "2H", "quadrupole_coupling_size_MHz": 0.2, "highest_NQR_line_MHz": 0.151}, "H15": {"Vzz_1e21_V_per_m2": 2.91, "asymmetry": 0.04, "isotope": "2H", "quadrupole_coupling_size_MHz": 0.201, "highest_NQR_line_MHz": 0.153}, "H16": {"Vzz_1e21_V_per_m2": 2.9, "asymmetry": 0.07, "isotope": "2H", "quadrupole_coupling_size_MHz": 0.2, "highest_NQR_line_MHz": 0.153}, "Sn": {"Vzz_1e21_V_per_m2": -54.0, "asymmetry": 0.21}, "C1": {"Vzz_1e21_V_per_m2": 2.88, "asymmetry": 0.31}, "C2": {"Vzz_1e21_V_per_m2": 0.52, "asymmetry": 0.66}, "C3": {"Vzz_1e21_V_per_m2": 3.01, "asymmetry": 0.08}, "C4": {"Vzz_1e21_V_per_m2": -3.2, "asymmetry": 0.63}, "C5": {"Vzz_1e21_V_per_m2": 3.1, "asymmetry": 0.08}, "C6": {"Vzz_1e21_V_per_m2": 2.7, "asymmetry": 0.33}, "C7": {"Vzz_1e21_V_per_m2": 2.91, "asymmetry": 0.13}, "C8": {"Vzz_1e21_V_per_m2": 0.27, "asymmetry": 0.17}, "C9": {"Vzz_1e21_V_per_m2": 3.1, "asymmetry": 0.05}, "C10": {"Vzz_1e21_V_per_m2": 3.12, "asymmetry": 0.06}, "C11": {"Vzz_1e21_V_per_m2": 2.81, "asymmetry": 0.3}, "C12": {"Vzz_1e21_V_per_m2": -3.21, "asymmetry": 0.55}, "C13": {"Vzz_1e21_V_per_m2": 2.76, "asymmetry": 0.35}, "C14": {"Vzz_1e21_V_per_m2": 2.98, "asymmetry": 0.13}, "O1": {"Vzz_1e21_V_per_m2": 19.5, "asymmetry": 0.32, "isotope": "17O", "quadrupole_coupling_size_MHz": 12.1, "highest_NQR_line_MHz": 3.55}, "O2": {"Vzz_1e21_V_per_m2": 24.0, "asymmetry": 0.24, "isotope": "17O", "quadrupole_coupling_size_MHz": 14.8, "highest_NQR_line_MHz": 4.4}, "O3": {"Vzz_1e21_V_per_m2": 24.1, "asymmetry": 0.15, "isotope": "17O", "quadrupole_coupling_size_MHz": 14.9, "highest_NQR_line_MHz": 4.46}, "O4": {"Vzz_1e21_V_per_m2": 19.4, "asymmetry": 0.62, "isotope": "17O", "quadrupole_coupling_size_MHz": 12.0, "highest_NQR_line_MHz": 3.39}}}, "ground_state": {"method": "r²SCAN+rVV10", "program": "dft", "energy_above_hull_meV_per_atom": 402, "magnetic_order": "none"}, "notes_on_the_results": {"notes": ["By Löwdin's projections, N2's p orbital along the axis of Vzz holds 1.42 electrons, and the two across it 1.01 each on average; N3's p orbital along the axis of Vzz holds 1.37 electrons, and the two across it 1.07 each on average; N4's p orbital along the axis of Vzz holds 1.43 electrons, and the two across it 1.01 each on average. These counts move charge from anions to cations, so they compare only between sites with like neighbours, and to about 0.03 electron. In our tests such counts followed large changes of a gradient, but not always those of about 10%.", "Where the asymmetry is near 1, Vzz's sign and axis say little.", "The remaining notes are on the crystal's structure and ground state.", "Its volume ends 9% smaller than in the measured structure from which it began. The calculation leaves out thermal and zero-point expansion."]}, "run_times": {"this_property": ["r²SCAN+rVV10 single point with electric field gradients (78 atoms, 64 k-points): 56 s on 16 vCPUs (Intel Xeon).", "r²SCAN+rVV10 single point (78 atoms, 64 k-points): 49 s on 16 vCPUs (AMD EPYC).", "Together these used 28 vCPU-minutes."]}}